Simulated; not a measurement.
{"material": "amorphous SiO₂/largely crystalline HfO₂ with an oxide layer of 75% Lu and 25% Ti", "family": "dipole layers between amorphous silica and largely crystalline hafnia", "design": {"dopant": "Lu", "codopant": "Ti", "share": 25}, "added_cations_1e14_per_cm2": {"Lu": 5.44, "Ti": 1.81}, "method": "Learned potentials made this structure. NEP89 quenched the two films, and PET-MAD relaxed them, and then, with every mass set to 25 u, melted the middle of the stack at 5000 K, held it at 3200 K for 4.5 ps, cooled it to 1400 K in 9 ps and then to 100 K, and relaxed it. r²SCAN at 500 eV (PAW, Γ point, dipole correction) then relaxed it for up to 12 steps, towards 0.12 eV/Å. Atoms tagged 0 stayed where the potentials put them, and those tagged 2 moved as one body. The undoped stacks' and crystalline oxides' values were calculated beforehand in the DFT code, with the same PAW files. A threshold shift is the vacuum step of a blank, which is the same stack with a layer of HfO₂, less this stack's.", "check_against_measurements": "This method missed its check: for six elements, differences between mean shifts were 0.32 V off, where 0.25 was allowed and predicting no change gives 0.44. That supports a large change's direction, and not its size. The other quantities are unchecked. No measured shift was compared for Lu. Measured with Ti alone, in other stacks: about +0.25 V for 1 nm of its oxide (Maeng et al., Applied Physics Letters 96, 082905, 2010).", "limits": "There is no silicon channel, gate metal or fixed charge, and the layer was put at the interface by hand. The potentials have no explicit long-range electrostatics. PET-MAD's energies favour large dipoles more than r²SCAN's do, so it probably exaggerates differences between layers. The slab's free faces can set its gap. The melt's height is fixed by an assumed volume for each oxide, which the added thickness mostly repeats.", "note": "This is one small glass. Its step scatters from glass to glass by 0.6 to 1.2 V, depending on the layer, so only the mean of many is a prediction. A state's shares are as the DFT code divides it among the atoms, and another division would give other shares.", "zero_of_the_shifts": "The blank only adds HfO₂ to HfO₂, which should shift nothing, yet its vacuum step lies 0.26 ± 0.05 V from that of the stack with no layer, for an unknown cause. So the zero of these shifts is unsure by about that much, and those from the blank were mostly more negative than the measured ones. This layer's mean shift is negative from the blank and positive from the stack with no layer, so the calculation doesn't show which way it moves a threshold.", "threshold_shift_of_all_cells_V": {"mean": -0.221, "standard_error": 0.071, "cells": 128, "mean_from_the_stack_with_no_layer": 0.044}, "r2SCAN": {"vacuum_step_hafnia_less_silica_eV": -2.194, "slab_gap_eV": 2.996, "highest_filled_state_shares": {"Si": 0.02, "O": 0.82, "Hf": 0.0, "Ti": 0.0, "Lu": 0.15}, "lowest_empty_state_shares": {"Si": 0.0, "O": 0.21, "Hf": 0.06, "Ti": 0.73, "Lu": 0.0}, "threshold_shift_V": 0.353, "largest_force_left_eV_per_angstrom": 0.104, "dopants": {"Lu": {"effective_coordination_number": 5.12, "oxygen_bond_angstrom": 2.187, "share_of_its_oxygens_on_Si": 0.38, "share_of_its_oxygens_on_Hf": 0.67}, "Ti": {"effective_coordination_number": 4.06, "oxygen_bond_angstrom": 1.851, "share_of_its_oxygens_on_Si": 0.22, "share_of_its_oxygens_on_Hf": 0.78}}, "Si_O_Si_bridges": 42, "oxygens_on_one_Si": 12, "O_O_bonds": 0}, "structure_from_the_learned_potentials": {"cell_angstrom": [10.5, 10.5, 29.0], "elements": "Si O O O O Si Si O O O Si O Si O O Si Si O Si Si O O O O O O O Si O O Si O O O O O O O Si O Si Si O O Si O Si O O O O Si O O O O Si O O O Si O O Si O O Si O O Si Si Si O O O O Hf O O Hf Hf O O O O O Hf O O O O O Hf O O O Hf O O O O O O Hf O O Hf Hf Hf O O O O O Hf O O Hf Hf Hf O O Hf O O Hf O O O O Hf Hf O O Hf O Hf O Hf Hf O Hf Hf O O Ti Lu O O Lu Lu O Ti O Lu O O O O Lu O Lu O O O", "tags": "111110100100100011010101010011010011110010011010100100100001111001011011112111211211121112121122212211112122121221111112222221212122112222122222111111111111111111111", "positions_angstrom": [[4.797, 7.372, 10.667], [7.401, 8.747, 15.751], [9.555, 9.874, 11.725], [6.902, 9.767, 11.798], [5.762, 6.115, 11.033], [1.683, 9.349, 5.915], [9.167, 6.852, 9.621], [3.358, 4.165, 8.511], [4.925, 0.256, 5.673], [4.55, 8.381, 11.949], [9.61, 0.079, 6.1], [5.833, 0.377, 8.14], [4.182, 2.093, 11.268], [0.012, 7.313, 8.792], [5.95, 8.423, 5.343], [5.747, 9.278, 8.41], [8.381, 2.926, 9.842], [6.904, 4.456, 12.675], [7.364, 8.308, 6.188], [2.117, 1.578, 13.366], [2.105, 6.207, 7.759], [9.884, 3.566, 9.741], [8.967, 1.576, 5.922], [7.29, 4.151, 10.028], [4.511, 8.769, 7.464], [5.513, 8.525, 9.776], [7.072, 8.589, 7.771], [4.584, 9.181, 5.87], [8.202, 1.947, 11.07], [1.25, 0.644, 12.376], [1.116, 0.447, 8.22], [3.158, 2.426, 12.473], [8.209, 4.13, 6.612], [3.106, 8.949, 5.192], [9.691, 5.916, 10.822], [0.338, 8.839, 14.673], [5.09, 3.421, 11.148], [4.832, 0.653, 11.606], [8.014, 2.541, 6.844], [8.266, 6.064, 8.512], [8.256, 8.908, 11.779], [0.682, 6.831, 7.387], [0.907, 7.991, 6.309], [1.19, 8.531, 12.127], [5.351, 9.79, 12.358], [1.533, 2.036, 8.205], [6.257, 4.567, 11.202], [8.243, 2.182, 8.416], [0.193, 3.968, 12.208], [2.145, 10.183, 7.227], [6.48, 2.259, 6.436], [0.674, 9.951, 11.426], [10.131, 0.107, 7.657], [10.202, 5.732, 6.731], [3.579, 6.624, 9.874], [7.892, 6.78, 6.018], [8.597, 5.654, 6.962], [3.987, 2.076, 7.245], [8.492, 9.428, 5.78], [8.346, 7.984, 10.447], [0.121, 4.592, 10.739], [1.568, 4.99, 10.141], [4.235, 5.442, 15.722], [5.31, 1.259, 6.877], [0.48, 10.253, 5.221], [3.462, 1.892, 9.844], [3.064, 2.584, 8.443], [1.046, 10.322, 9.835], [2.68, 7.598, 14.169], [2.675, 5.5, 9.078], [1.13, 7.858, 13.672], [7.236, 7.641, 14.54], [1.677, 8.375, 18.57], [2.829, 0.826, 14.634], [2.047, 9.326, 21.994], [9.011, 5.365, 18.142], [7.169, 4.071, 18.559], [6.099, 2.487, 14.351], [9.046, 9.326, 21.993], [3.656, 9.429, 18.298], [2.212, 6.626, 19.607], [3.797, 9.0, 23.807], [7.836, 6.306, 15.274], [7.146, 2.619, 20.041], [0.164, 0.2, 19.946], [2.043, 1.354, 21.793], [0.257, 4.296, 18.444], [0.583, 5.493, 20.062], [3.842, 5.478, 20.056], [5.546, 4.075, 21.993], [3.679, 2.818, 20.38], [9.047, 4.078, 21.996], [5.564, 6.641, 19.659], [9.183, 8.903, 17.616], [3.796, 1.308, 23.747], [0.295, 6.56, 23.757], [3.798, 10.439, 22.276], [8.993, 2.884, 18.205], [7.296, 6.558, 23.752], [2.047, 4.078, 21.991], [5.288, 3.02, 18.42], [7.614, 0.058, 19.737], [3.935, 0.353, 19.988], [7.097, 9.896, 17.915], [0.299, 3.748, 23.806], [5.661, 5.494, 17.976], [5.546, 7.854, 23.383], [0.295, 10.441, 22.277], [3.857, 4.327, 17.494], [7.295, 3.749, 23.808], [5.228, 0.011, 17.512], [0.295, 9.002, 23.806], [9.044, 1.355, 21.796], [8.776, 3.831, 14.386], [0.131, 4.42, 14.106], [6.68, 7.969, 18.531], [5.341, 10.013, 13.941], [8.922, 1.672, 19.803], [0.379, 9.81, 18.186], [9.046, 7.855, 23.383], [9.047, 6.606, 21.799], [3.798, 6.558, 23.755], [5.546, 2.603, 23.382], [5.544, 1.354, 21.796], [0.296, 1.308, 23.749], [2.066, 1.764, 19.72], [7.294, 9.0, 23.807], [8.147, 8.133, 13.262], [5.544, 6.602, 21.799], [8.912, 1.281, 14.451], [9.046, 2.603, 23.382], [2.045, 7.856, 23.386], [3.765, 2.826, 16.219], [7.08, 5.377, 20.153], [0.297, 5.193, 22.284], [5.547, 9.325, 21.99], [3.797, 5.192, 22.281], [7.297, 1.307, 23.753], [8.802, 2.55, 16.095], [7.297, 5.19, 22.281], [2.045, 6.606, 21.802], [2.046, 2.603, 23.378], [7.298, 10.441, 22.279], [3.796, 3.749, 23.806], [3.979, 8.006, 19.642], [5.13, 1.968, 19.951], [7.779, 2.36, 13.028], [3.932, 8.268, 16.662], [1.25, 2.685, 14.211], [8.158, 7.014, 17.275], [6.328, 4.644, 14.768], [5.716, 7.143, 14.26], [4.076, 7.225, 15.213], [0.271, 2.765, 19.918], [9.242, 9.965, 15.348], [2.102, 3.086, 18.186], [7.227, 3.75, 16.523], [2.105, 5.534, 17.914], [2.212, 0.424, 18.038], [4.929, 1.081, 15.329], [10.498, 0.687, 16.718], [1.76, 1.993, 16.253], [7.833, 0.829, 16.805], [0.148, 3.665, 16.298], [0.495, 6.34, 13.809]]}, "structure_after_r2SCAN": {"cell_angstrom": [10.5, 10.5, 29.0], "elements": "Si O O O O Si Si O O O Si O Si O O Si Si O Si Si O O O O O O O Si O O Si O O O O O O O Si O Si Si O O Si O Si O O O O Si O O O O Si O O O Si O O Si O O Si O O Si Si Si O O O O Hf O O Hf Hf O O O O O Hf O O O O O Hf O O O Hf O O O O O O Hf O O Hf Hf Hf O O O O O Hf O O Hf Hf Hf O O Hf O O Hf O O O O Hf Hf O O Hf O Hf O Hf Hf O Hf Hf O O Ti Lu O O Lu Lu O Ti O Lu O O O O Lu O Lu O O O", "tags": "111110100100100011010101010011010011110010011010100100100001111001011011112111211211121112121122212211112122121221111112222221212122112222122222111111111111111111111", "positions_angstrom": [[4.845, 7.332, 10.644], [7.633, 8.749, 15.682], [9.701, 9.872, 11.679], [7.016, 9.755, 11.749], [5.804, 6.063, 10.993], [1.683, 9.349, 5.915], [9.184, 6.829, 9.612], [3.358, 4.165, 8.511], [4.925, 0.256, 5.673], [4.646, 8.334, 11.941], [9.61, 0.079, 6.1], [5.833, 0.377, 8.14], [4.31, 2.047, 11.198], [0.012, 7.313, 8.792], [5.95, 8.423, 5.343], [5.747, 9.278, 8.41], [8.468, 2.93, 9.801], [7.065, 4.448, 12.615], [7.364, 8.308, 6.188], [2.303, 1.518, 13.273], [2.105, 6.207, 7.759], [9.955, 3.586, 9.642], [8.967, 1.576, 5.922], [7.396, 4.154, 9.996], [4.511, 8.769, 7.464], [5.544, 8.5, 9.764], [7.072, 8.589, 7.771], [4.584, 9.181, 5.87], [8.348, 1.917, 11.004], [1.442, 0.558, 12.318], [1.116, 0.447, 8.22], [3.307, 2.422, 12.406], [8.209, 4.13, 6.612], [3.106, 8.949, 5.192], [9.698, 5.886, 10.817], [0.61, 8.75, 14.59], [5.258, 3.341, 11.099], [4.896, 0.576, 11.527], [8.014, 2.541, 6.844], [8.266, 6.064, 8.512], [8.388, 8.932, 11.726], [0.682, 6.831, 7.387], [0.907, 7.991, 6.309], [1.339, 8.466, 12.013], [5.464, 9.745, 12.292], [1.533, 2.036, 8.205], [6.362, 4.543, 11.165], [8.243, 2.182, 8.416], [0.21, 3.869, 12.131], [2.145, 10.183, 7.227], [6.48, 2.259, 6.436], [0.812, 9.901, 11.363], [10.131, 0.107, 7.657], [10.202, 5.732, 6.731], [3.605, 6.607, 9.872], [7.892, 6.78, 6.018], [8.597, 5.654, 6.962], [3.987, 2.076, 7.245], [8.492, 9.428, 5.78], [8.404, 7.988, 10.422], [0.145, 4.579, 10.698], [1.597, 5.018, 10.173], [4.534, 5.424, 15.594], [5.31, 1.259, 6.877], [0.48, 10.253, 5.221], [3.514, 1.877, 9.819], [3.064, 2.584, 8.443], [1.131, 10.294, 9.791], [2.907, 7.511, 14.016], [2.675, 5.5, 9.078], [1.355, 7.784, 13.54], [7.459, 7.647, 14.464], [2.026, 8.34, 18.405], [3.062, 0.805, 14.532], [2.406, 9.272, 21.791], [9.364, 5.343, 17.977], [7.515, 4.016, 18.41], [6.331, 2.442, 14.254], [9.404, 9.272, 21.79], [3.98, 9.387, 18.14], [2.557, 6.59, 19.415], [4.156, 8.945, 23.604], [8.073, 6.3, 15.161], [7.496, 2.543, 19.851], [0.484, 0.121, 19.73], [2.402, 1.299, 21.59], [0.581, 4.251, 18.31], [0.929, 5.456, 19.89], [4.182, 5.406, 19.828], [5.905, 4.02, 21.79], [4.042, 2.74, 20.22], [9.406, 4.024, 21.793], [5.904, 6.585, 19.482], [9.514, 8.852, 17.472], [4.155, 1.253, 23.544], [0.654, 6.505, 23.555], [4.157, 10.384, 22.073], [9.359, 2.898, 18.09], [7.655, 6.504, 23.549], [2.406, 4.023, 21.788], [5.619, 3.001, 18.273], [7.88, -0.026, 19.698], [4.269, 0.282, 19.818], [7.421, 9.84, 17.84], [0.658, 3.694, 23.603], [6.043, 5.475, 17.778], [5.905, 7.799, 23.18], [0.654, 10.386, 22.074], [4.182, 4.322, 17.362], [7.654, 3.694, 23.605], [5.572, -0.021, 17.386], [0.654, 8.947, 23.603], [9.403, 1.3, 21.593], [9.01, 3.804, 14.329], [0.352, 4.376, 14.007], [7.034, 7.928, 18.458], [5.494, 9.968, 13.874], [9.25, 1.568, 19.591], [0.727, 9.756, 17.972], [9.404, 7.8, 23.181], [9.406, 6.551, 21.596], [4.156, 6.503, 23.552], [5.904, 2.548, 23.179], [5.903, 1.299, 21.594], [0.655, 1.253, 23.546], [2.412, 1.721, 19.543], [7.653, 8.945, 23.604], [8.378, 8.188, 13.224], [5.903, 6.547, 21.596], [9.073, 1.209, 14.394], [9.405, 2.548, 23.179], [2.404, 7.801, 23.184], [4.077, 2.824, 16.089], [7.434, 5.332, 19.971], [0.656, 5.138, 22.081], [5.906, 9.27, 21.788], [4.156, 5.137, 22.079], [7.656, 1.252, 23.551], [9.144, 2.505, 16.001], [7.656, 5.135, 22.078], [2.404, 6.551, 21.599], [2.405, 2.548, 23.176], [7.656, 10.386, 22.077], [4.155, 3.694, 23.604], [4.319, 7.944, 19.456], [5.49, 1.897, 19.757], [8.02, 2.368, 12.959], [4.241, 8.248, 16.494], [1.406, 2.605, 14.1], [8.462, 6.966, 17.161], [6.576, 4.602, 14.709], [5.959, 7.154, 14.127], [4.324, 7.193, 15.054], [0.612, 2.685, 19.758], [9.515, 9.887, 15.228], [2.448, 3.082, 18.057], [7.533, 3.646, 16.408], [2.44, 5.529, 17.724], [2.556, 0.396, 17.853], [5.174, 1.053, 15.234], [10.833, 0.653, 16.529], [2.06, 1.988, 16.128], [8.272, 0.825, 16.926], [0.466, 3.656, 16.174], [0.715, 6.276, 13.654]]}, "run_times": ["melt and quench of 2 cells with the learned potential PET-MAD, 64 runs (165 atoms): 2,186 to 5,502 s each on 4 vCPUs (AMD EPYC, Intel Xeon).", "r²SCAN relaxation, 128 runs (165 atoms): 105 to 862 s each on 16 vCPUs (AMD EPYC, Intel Xeon).", "HSE06 single point, 4 runs (165 atoms): 472 to 562 s each on 16 vCPUs (AMD EPYC)."]}